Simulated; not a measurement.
{"formula": "MgTe2", "space_group": "Pa-3", "property": "quasiparticle band gap", "method": {"name": "G₀W₀ from r²SCAN, without phonons or spin–orbit coupling, but for the values that name the coupling", "program": "dft", "known_error": "In our tests on 16 semiconductors with heavy atoms, none an oxide, G₀W₀ from r²SCAN missed the measured band gap by 0.2 eV on average without spin–orbit coupling, and by 0.13 with it."}, "notes": ["For the gap with spin–orbit coupling, each band edge is moved as the coupling moves it in r²SCAN.", "The DFT code gives the quasiparticle levels, and our own scripts extrapolate them in plane waves and k-points and interpolate them onto a denser mesh of k-points.", "Coordinates of k are in the reciprocal axes of the conventional cell."], "caution": "Some of these results are doubtful; see the notes after them.", "values": {"band_gap_eV": 2.16, "gap_type": "indirect, but nearly direct", "valence_top_at": "near k = (0.34, 0, 0)", "conduction_bottom_at": "Γ", "least_direct_gap_eV": 2.18, "least_direct_gap_at": "Γ", "numerical_error_eV": 0.06, "quasiparticle_weight_at_valence_top": 0.77, "quasiparticle_weight_at_conduction_bottom": 0.77, "gap_between_the_same_states_in_r²SCAN_eV": 1.36, "gap_between_the_same_states_with_bare_exchange_eV": 6.7, "band_gap_with_spin_orbit_eV": 2.1, "gap_type_with_spin_orbit": "direct, or nearly so", "valence_top_with_spin_orbit_at": "Γ", "least_direct_gap_with_spin_orbit_eV": 2.1}, "structure": {"cell": {"a": 7.044}, "sites": [["Mg", "4a", 0, 0, 0], ["Te", "8c", 0.3868, 0.3868, 0.3868]], "relaxed_in": "r²SCAN+rVV10", "starting_structure": "a measured one from the Crystallography Open Database"}, "ground_state": {"method": "r²SCAN+rVV10", "program": "dft", "energy_above_hull_meV_per_atom": 0, "band_gap_eV": 1.34, "band_gap_with_spin_orbit_eV": 1.27, "magnetic_order": "none"}, "notes_on_the_results": {"notes": ["G₀W₀ starts from r²SCAN without rVV10, whose gap on this structure is 1.36 eV.", "At their nearest, the two edges' k-points lie 0.30 Å⁻¹ apart.", "Other k-points, in another valley or along a flat band, lie so near an edge in energy that whether the gap is direct is too close to tell. Taken at face value, the valence band is 0.02 eV lower at Γ than at a point near k = (0.34, 0, 0).", "On 32 k-points, with the screening and the empty bands cut off at 100 eV, G₀W₀'s gap is an unconverged 2.10 eV. Extrapolating the mesh, from 16 and 32 points, changes that by 0.00 eV. Extrapolating the basis, by runs with harder PAW files and cutoffs of up to 260 eV on a coarser mesh, and by a remainder that is fitted to higher cutoffs in small cells, changes it by +0.06 eV. An edge lies between the mesh's points, where the correction is interpolated. The numerical error is about ±0.06 eV, mostly from the basis."]}, "run_times": {"this_property": ["G₀W₀@r²SCAN quasiparticle energies with their ground state, 4 runs (12 atoms): from 11 s (4 k-points, 878 bands, 100 eV screening cutoff) to 77 s (16 k-points, 878 bands, 100 eV screening cutoff) on 4 vCPUs, summing to 2.5 min.", "G₀W₀@r²SCAN quasiparticle energies with their ground state, 2 runs (12 atoms): 19 s (32 k-points, 878 bands, 100 eV screening cutoff) and 50 s (4 k-points, 3,411 bands, 260 eV screening cutoff) on 16 vCPUs (AMD EPYC).", "r²SCAN+rVV10 single point with band energies (12 atoms, 32 k-points, bands at 3 k-points): 7 s on 4 vCPUs (Intel Xeon 6975P-C).", "r²SCAN single point, 2 runs (12 atoms): 5 s (32 k-points) and 13 s (108 k-points) on 4 vCPUs.", "r²SCAN single point with band energies, 2 runs (12 atoms, 32 k-points): 7 s (bands at 9 k-points) and 11 s (bands at 33 k-points) on 4 vCPUs.", "r²SCAN+SOC single point with band energies (12 atoms, 32 k-points, with a search for the band edges over many further k-points): 9 s on 16 vCPUs (AMD EPYC).", "Together these used 34 vCPU-minutes."]}}